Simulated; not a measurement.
{"formula": "CaLa3Rh2", "space_group": "C2/m", "property": "Bader charges", "method": {"name": "r²SCAN, with Bader's analysis of the density", "program": "our DFT code", "known_error": "In our tests on over 100 crystals, our DFT code's and VASP's mean charges of an element differed by 0.01 e in the median, and by about 0.3 e at most, in perchlorates, where our DFT code's match a calculation with all the electrons."}, "notes": ["Sites are numbered by element in the order of the structure's list, and are given only where an element's atoms differ by 0.05 e or more.", "A Bader charge is not an oxidation state: in a salt it's usually smaller, and in an alloy it also counts how the atoms share the space.", "Our own script averages the atoms' charges, and gives any maximum of the density on a bond between two like atoms of a non-metal or metalloid to those atoms.", "Electrons between the atoms, as in an electride, count as an atom's unless the density has a maximum there."], "caution": "The crystal's structure or ground state is in some doubt; see the notes after the results.", "structure": {"cell": {"a": 17.411, "b": 4.223, "c": 12.571, "beta": 124.14}, "sites": [["Ca", "4i", 0.0621, 0, 0.193], ["La", "4i", 0.1943, 0, 0.5655], ["La", "4i", 0.3174, 0, 0.9508], ["La", "4i", 0.4417, 0, 0.3143], ["Rh", "4i", 0.1277, 0, 0.8686], ["Rh", "4i", 0.3736, 0, 0.6129]], "relaxed_in": "r²SCAN", "starting_structure": "a calculated one from the Alexandria database"}, "values": {"mean_charges_e": {"Ca": 1.19, "La": 0.96, "Rh": -2.03}, "charges_of_unlike_sites_e": {"La1": 0.98, "La2": 0.93, "La3": 0.97}, "mean_basin_volumes_Å3": {"Ca": 19.3, "La": 32.6, "Rh": 37.1}}, "ground_state": {"method": "r²SCAN", "program": "our DFT code", "energy_above_hull_meV_per_atom": 37, "magnetic_order": "ferromagnetic", "kind_of_order_is_decided_in_this_method": false}, "notes_on_the_results": {"notes": ["The remaining notes are on the crystal's structure and ground state.", "The magnetic order is undecided, since the lowest states are too close to rank with confidence. DFT often gives a metal weak moments that the real one lacks, so this one's may not be real."]}, "run_times": {"this_property": ["Our DFT code, r²SCAN single point with Bader charges (12 atoms, 240 k-points, spin-polarised): 1.7 min on 16 vCPUs (AMD EPYC)."]}}